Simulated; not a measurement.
{"material": "amorphous Hf₈₁Zr₁₉ oxynitride with 48% N", "family": "amorphous high-κ oxides", "design": {"base": "Hf", "second": "Zr", "second_percent": 19, "third": null, "third_percent": 0, "fourth": null, "fourth_percent": 0, "nitrogen": 48}, "nominal_atomic_percent": {"Hf": 31.0, "N": 29.63, "O": 32.1, "Zr": 7.27}, "method": "One cell of this glass, which learned potentials quenched from the melt and DFT then relaxed. One cell's values scatter about the glass's. Springs kept the hot anions from pairing. So fast a quench leaves more disorder than a real glass has, and the composition may really crystallise or unmix. VASP then calculated the cells in r²SCAN+rVV10 at one k-point, without spin. A cell counts as relaxed if no force is over 0.15 eV/Å. A learned potential proposes how the ions follow a strain or a field, and directions in which it slides are pinned. That can leave one cell's modulus a fifth too high. The moduli are Voigt's averages, an upper bound. Neighbours are counted within 1.32 times the cation's usual distance to its three nearest anions, and their means are over the cations. The mean bond length averages each kind of bond's median. The formation energy is from the elements' crystals and molecules, whose runs had their own cutoff and k-meshes, with no correction. The electrons' responses are plain r²SCAN's. The spectrum is of independent electrons on a finer mesh, with the empty bands raised by HSE06's shift. Tauc's line is fitted where α is 30,000 to 200,000 per cm, and no gap is given where it ends well below the cells' lowest transitions. The index is at 633 nm, from ε∞ in a finite field, with that spectrum's dispersion.", "check_against_measurements": {"summary": "Against measurements on dense films and bulk glasses of oxides and oxynitrides, this method's mean error, and its root-mean-square error in a change, were: density 1% low and 5% (45 cases); Young's modulus 18% low and 21% (29 cases); index 1% high and 3% (34 cases); dielectric constant κ 3% low and 37% (76 cases); Tauc gap 13% low and 23% (31 cases, and 1 with no value). Over amorphous materials of all sorts, they were 1% high and 2% for 50 bond lengths, and 1% high and 13% for 53 coordination numbers. No formation energy or thermal conductivity was compared.", "properties": {"density": {"bar": "met", "least_change_taken_as_resolved": "12%"}, "Young's modulus": {"bar": "missed, with an error in a change of 21% (23% among films), against a bar of 11% and 64% for predicting no change", "least_change_taken_as_resolved": "26%"}, "refractive index": {"bar": "missed, with an error in a change of 4.1% among films, against a bar of 3.5% and 19% for predicting no change", "least_change_taken_as_resolved": "7%"}, "dielectric constant κ": {"bar": "missed, with an error in a change of 37% (45% among films), against a bar of 15% and 90% for predicting no change", "least_change_taken_as_resolved": "57%"}, "Tauc gap": {"bar": "missed, with an error in a change of 23%, against a bar of 9% and 39% for predicting no change", "least_change_taken_as_resolved": "26%"}, "mean bond length": {"bar": "missed, with an error in a change of 2.7% among films, against a bar of 2% and 22% for predicting no change", "least_change_taken_as_resolved": "4%"}, "mean coordination number": {"bar": "missed, with an error in a change of 13% (15% among films), against a bar of 10% and 69% for predicting no change", "least_change_taken_as_resolved": "17%"}}}, "atoms_in_the_cell": {"Hf": 31, "N": 30, "O": 31, "Zr": 7}, "density_g_per_cm3": 9.323, "youngs_modulus_gpa": 177.718, "mean_coordination": 6.0, "mean_bond_length_angstrom": 2.147, "formation_energy_ev_per_atom": -2.721, "static_dielectric_constant": 25.344, "refractive_index": 2.52, "tauc_gap_ev": 2.824, "bulk_modulus_gpa": 158.549, "shear_modulus_gpa": 67.667, "electronic_dielectric_constant": 5.912, "hse06_gap_between_levels_at_gamma_ev": 2.98, "failures": [], "structure_from_the_learned_potential": {"cubic_cell_side_angstrom": 10.807, "positions_angstrom": {"Hf": [[3.564, 3.144, 2.583], [5.495, 5.627, 2.017], [1.762, 8.235, 9.976], [4.882, 7.048, 9.933], [10.408, 8.328, 7.596], [7.68, 8.653, 1.383], [4.722, 10.098, 7.478], [7.035, 4.582, 9.47], [7.47, 9.104, 8.786], [8.553, 5.624, 2.701], [1.704, 5.826, 7.601], [4.85, 10.407, 10.571], [0.937, 2.961, 5.178], [0.1, 8.251, 2.15], [3.117, 6.145, 4.582], [6.576, 2.469, 1.805], [1.646, 0.186, 7.891], [5.931, 3.706, 4.638], [2.854, 1.967, 10.202], [4.551, 3.909, 7.75], [10.426, 2.836, 8.522], [2.009, 0.125, 2.337], [9.695, 0.458, 6.273], [3.999, 1.079, 4.895], [8.464, 4.701, 6.274], [1.95, 9.169, 5.144], [5.288, 6.787, 6.731], [3.015, 7.743, 1.771], [8.358, 8.528, 5.273], [7.626, 1.452, 9.738], [2.276, 5.219, 10.636]], "N": [[2.956, 6.559, 9.15], [1.128, 6.839, 0.672], [7.64, 2.996, 5.628], [1.623, 7.414, 3.509], [3.458, 10.014, 3.621], [6.277, 2.895, 8.529], [4.25, 4.74, 3.622], [3.007, 10.597, 6.349], [0.359, 1.22, 1.665], [3.569, 0.288, 9.055], [5.455, 8.299, 8.158], [5.564, 5.587, 8.427], [8.614, 9.448, 7.085], [5.207, 2.069, 3.405], [1.366, 9.449, 1.024], [2.346, 2.012, 3.988], [3.583, 5.412, 6.499], [6.989, 4.335, 2.859], [6.303, 0.089, 8.559], [3.811, 6.074, 0.878], [1.279, 7.301, 6.248], [0.414, 9.909, 6.406], [4.814, 2.574, 6.157], [0.374, 4.365, 9.881], [0.544, 9.647, 9.071], [3.74, 8.676, 0.054], [1.087, 1.523, 9.517], [0.44, 6.927, 8.827], [8.801, 1.575, 7.775], [9.578, 1.989, 10.302]], "O": [[0.708, 1.8, 6.919], [6.29, 0.865, 0.485], [2.146, 3.378, 0.978], [8.75, 4.619, 8.375], [0.253, 4.365, 6.788], [3.51, 0.84, 0.999], [3.14, 3.687, 9.151], [4.926, 3.592, 1.142], [0.64, 9.956, 3.606], [9.53, 7.564, 3.721], [9.656, 4.738, 1.329], [3.895, 7.954, 5.54], [1.437, 4.825, 4.415], [9.429, 4.938, 4.435], [9.274, 7.268, 1.159], [8.545, 10.307, 10.111], [6.626, 5.427, 5.825], [9.409, 9.779, 1.733], [6.495, 7.988, 5.383], [6.371, 8.775, 10.682], [5.651, 10.674, 5.668], [6.658, 9.59, 2.79], [8.443, 1.881, 2.277], [8.716, 7.516, 9.192], [8.741, 10.418, 4.631], [6.419, 5.943, 0.122], [4.523, 7.321, 3.105], [7.062, 7.006, 2.452], [10.232, 1.825, 4.668], [7.396, 3.234, 0.079], [9.322, 6.917, 6.233]], "Zr": [[10.04, 6.186, 10.251], [10.687, 3.088, 0.763], [0.107, 6.389, 4.813], [10.524, 0.06, 10.655], [6.707, 1.668, 6.892], [5.231, 9.06, 4.072], [9.668, 0.629, 3.03]]}}, "structure_relaxed_by_dft": {"cubic_cell_side_angstrom": 10.808, "positions_angstrom": {"Hf": [[3.549, 3.171, 2.601], [5.499, 5.636, 2.046], [1.794, 8.283, 9.984], [4.904, 7.052, 9.952], [10.403, 8.342, 7.572], [7.697, 8.646, 1.388], [4.712, 10.095, 7.491], [7.03, 4.584, 9.481], [7.49, 9.102, 8.781], [8.557, 5.609, 2.698], [1.678, 5.811, 7.64], [4.856, 10.421, 10.559], [0.939, 2.948, 5.159], [0.095, 8.241, 2.123], [3.113, 6.122, 4.593], [6.549, 2.466, 1.814], [1.635, 0.203, 7.864], [5.954, 3.704, 4.656], [2.831, 1.965, 10.201], [4.547, 3.9, 7.758], [10.424, 2.848, 8.501], [2.007, 0.14, 2.327], [9.687, 0.466, 6.245], [4.005, 1.076, 4.891], [8.489, 4.689, 6.289], [1.932, 9.162, 5.128], [5.275, 6.781, 6.755], [3.036, 7.788, 1.807], [8.342, 8.536, 5.231], [7.632, 1.454, 9.772], [2.302, 5.245, 10.662]], "N": [[2.961, 6.57, 9.169], [1.125, 6.864, 0.66], [7.661, 2.985, 5.637], [1.607, 7.412, 3.497], [3.469, 9.997, 3.595], [6.263, 2.886, 8.552], [4.276, 4.744, 3.654], [3.003, 10.558, 6.339], [0.371, 1.246, 1.648], [3.539, 0.288, 9.042], [5.459, 8.301, 8.178], [5.553, 5.583, 8.442], [8.611, 9.466, 7.059], [5.184, 2.071, 3.411], [1.361, 9.47, 0.992], [2.342, 1.988, 3.969], [3.549, 5.382, 6.522], [6.996, 4.321, 2.872], [6.28, 0.09, 8.59], [3.815, 6.107, 0.919], [1.278, 7.283, 6.249], [0.408, 9.913, 6.378], [4.829, 2.549, 6.166], [0.402, 4.389, 9.833], [0.539, 9.664, 9.05], [3.76, 8.694, 0.066], [1.072, 1.532, 9.482], [0.441, 6.973, 8.824], [8.806, 1.573, 7.776], [9.586, 2.01, 10.296]], "O": [[0.714, 1.836, 6.9], [6.302, 0.838, 0.512], [2.14, 3.398, 0.978], [8.752, 4.615, 8.401], [0.18, 4.394, 6.741], [3.513, 0.845, 0.989], [3.142, 3.683, 9.161], [4.91, 3.604, 1.158], [0.647, 9.956, 3.576], [9.535, 7.558, 3.698], [9.68, 4.743, 1.329], [3.893, 7.926, 5.542], [1.452, 4.811, 4.393], [9.418, 4.934, 4.431], [9.265, 7.268, 1.14], [8.55, 10.315, 10.094], [6.623, 5.408, 5.867], [9.422, 9.78, 1.707], [6.495, 7.97, 5.435], [6.377, 8.781, 10.703], [5.656, 10.675, 5.688], [6.75, 9.516, 2.902], [8.41, 1.848, 2.265], [8.682, 7.492, 9.184], [8.763, 10.423, 4.611], [6.408, 5.93, 0.132], [4.536, 7.312, 3.128], [7.069, 6.983, 2.447], [10.245, 1.827, 4.628], [7.39, 3.228, 0.083], [9.311, 6.943, 6.212]], "Zr": [[10.054, 6.198, 10.225], [10.7, 3.11, 0.741], [0.102, 6.377, 4.815], [10.527, 0.069, 10.632], [6.704, 1.662, 6.924], [5.234, 9.041, 4.113], [9.659, 0.626, 3.012]]}}, "run_times": ["melt and quench on the learned potential PET-MAD-S 1.6 (with VASP's single points, to correct its pressure), 6 runs (99 to 102 atoms): 3,273 to 5,689 s each on 4 vCPUs (Intel Xeon).", "r²SCAN+rVV10 relaxation in VASP, 6 runs (99 to 102 atoms): 410 to 869 s each on 16 vCPUs (AMD EPYC, Intel Xeon).", "r²SCAN response to a field in VASP, 4 runs (99 to 102 atoms): 1,796 to 2,639 s each on 16 vCPUs (AMD EPYC).", "r²SCAN+rVV10 force constants in VASP, 4 runs (99 to 102 atoms): 928 to 1,230 s each on 16 vCPUs (AMD EPYC).", "r²SCAN+rVV10 elastic constants in VASP, 6 runs (99 to 102 atoms): 1,084 to 1,885 s each on 16 vCPUs (AMD EPYC).", "HSE06 levels in VASP, 4 runs (99 to 102 atoms): 224 to 376 s each on 16 vCPUs (AMD EPYC, Intel Xeon).", "r²SCAN optical spectrum in VASP, 4 runs (99 to 102 atoms): 670 to 1,229 s each on 16 vCPUs (AMD EPYC)."]}